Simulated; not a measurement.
{"series": "Oxygen vacancies in amorphous In–Ga–Zn oxides with In:Ga = 5:1", "what_changes": "Zn's share of the cations, and the rate of cooling where the members' names differ in it", "about": "These values are gathered from the members' own records, and the series may have further members that aren't given here. A pair of members is compared in the methods that have both. The methods disagree on it if two put it in opposite orders, each by more than any stated margin, and it's otherwise too close to tell if one is within that margin. Signs are counted likewise. A percentage is null where the mean size is within the margin. Agreement between methods doesn't show that they're right.", "quantities": [{"quantity": "the share of sites that aren't at charge +2 with the Fermi level at the conduction edge, before any hop, in %", "methods_and_checks": ["Plane-wave PAW DFT, in periodic amorphous cells of about 72 metal atoms that a learned potential quenched and r²SCAN relaxed. r²SCAN found the structures, and the hybrids are single points there. DD-PBE0 has 1/ε∞ of exact exchange, and HISS is a double range-separated hybrid. \"HSE06, relaxed\" is no single point, but has each structure converged again in HSE06. At each charge DFT relaxed starting structures about the site, and for a full shell that stayed there a learned potential proposed more. The lowest form at the site was taken, which needn't be the lowest in the cell. Where hops were searched, it then settled, step by step, into any lower minimum that it reaches with its electrons kept, either over less than 0.2 eV or, if that minimum is no hop away, by a way no higher than its lowest hop. Values are for the settled form unless they say otherwise. A vacancy lies at that O site of the perfect film which is left over when all O are matched to those by the least movement, so it can move while trapped electrons stay on some of the same metals. An ionised one often settles at another site, and its main level then includes that move. Annealing, which wasn't done, would let an ionised one find lower sites and the glass close up further about it, and so raise its levels. A formation energy has the Fermi level at the conduction edge, counts O from ½O₂ and H from ½H₂ at rest, and has Kumagai and Oba's correction for a charge's images. A level (q/q′) is the Fermi level at which those charges tie. Levels are counted from the same method's conduction edge in the perfect cell, with its atoms at rest, so a negative one is in the gap and a positive one in the band. A site that traps nothing in r²SCAN counts as a donor in the hybrids too, in which no search was made. From each method's conduction edge, 29 levels lay on average 0.57 eV higher in r²SCAN than in the RPA with G₀W₀'s edge, and 0.40 higher in HSE06 (19 and 14% of G₀W₀'s gap). DD-PBE0's and HISS's differed from the RPA's by 2 and 5% of it (root mean squares), though their gaps are 17% wider. In a larger sample r²SCAN's offset from the RPA was about 60% greater in Ga₂O₃ than in In-rich films, and HSE06's 35% (from seven and eight levels), so both probably understate a fall in levels with Ga. Shallow forms may ionise in a larger cell, and are commonest in films with little Ga. We found no measured thermodynamic level or formation energy of this defect in an amorphous film, so those and their trends with composition are unchecked. In crystalline ZnO, each method makes the vacancy deep, with no stable +1 charge, as is observed. Its filled level's depth there was 32% (1.0 eV) less than its absorption peak's energy in HSE06, which misses our bar of 0.8 eV, and 9 to 11% less in DD-PBE0 and HISS. With no bar set, 53 neutral vacancies' filled levels in amorphous InGaZnO₄ were compared with the mean optical depths of states in two sorts of transistor, which were put down to vacancies only by comparison with DFT. On average HSE06's were 17 and 31% too shallow, DD-PBE0's 36 and 13% too deep, and HISS's within 15%. HSE06's gap of amorphous InGaZnO₄ is 21% under measured ones, and DD-PBE0's and HISS's are 8 to 9% over."], "members": [{"member": "In:Ga:Zn = 5:1:3, cooled at 10 K/ps", "note": "Of 24 sites.", "r²SCAN": 0.0, "HSE06": 4.0, "DD-PBE0": 39.0, "HISS": 43.0}, {"member": "In:Ga:Zn = 5:1:6, cooled at 10 K/ps", "note": "Of 28 sites.", "r²SCAN": 11.0, "HSE06": 21.0, "DD-PBE0": 68.0, "HISS": 61.0}], "agreement": {"margin": 14.0, "all methods": {"on_each_member's_sign": {"agree": 0, "disagree": 0, "too_close_to_tell": 2}, "on_each_pair's_order": {"agree": 0, "disagree": 0, "too_close_to_tell": 1}}, "HSE06 against r²SCAN": {"on_each_member's_sign": {"agree": 0, "disagree": 0, "too_close_to_tell": 2}, "on_each_pair's_order": {"agree": 0, "disagree": 0, "too_close_to_tell": 1}, "mean_difference": 7.0, "mean_absolute_difference_as_percent_of_the_mean_size": null, "mean_absolute_difference_in_changes_between_members_as_percent_of_their_mean_size": null}, "DD-PBE0 against r²SCAN": {"on_each_member's_sign": {"agree": 0, "disagree": 0, "too_close_to_tell": 2}, "on_each_pair's_order": {"agree": 0, "disagree": 0, "too_close_to_tell": 1}, "mean_difference": 48.0, "mean_absolute_difference_as_percent_of_the_mean_size": null, "mean_absolute_difference_in_changes_between_members_as_percent_of_their_mean_size": null}, "HISS against r²SCAN": {"on_each_member's_sign": {"agree": 0, "disagree": 0, "too_close_to_tell": 2}, "on_each_pair's_order": {"agree": 0, "disagree": 0, "too_close_to_tell": 1}, "mean_difference": 46.5, "mean_absolute_difference_as_percent_of_the_mean_size": null, "mean_absolute_difference_in_changes_between_members_as_percent_of_their_mean_size": null}}}, {"quantity": "the mean over sites of the level (+2/0) from the conduction edge, in eV", "methods_and_checks": ["Plane-wave PAW DFT, in periodic amorphous cells of about 72 metal atoms that a learned potential quenched and r²SCAN relaxed. r²SCAN found the structures, and the hybrids are single points there. DD-PBE0 has 1/ε∞ of exact exchange, and HISS is a double range-separated hybrid. \"HSE06, relaxed\" is no single point, but has each structure converged again in HSE06. At each charge DFT relaxed starting structures about the site, and for a full shell that stayed there a learned potential proposed more. The lowest form at the site was taken, which needn't be the lowest in the cell. Where hops were searched, it then settled, step by step, into any lower minimum that it reaches with its electrons kept, either over less than 0.2 eV or, if that minimum is no hop away, by a way no higher than its lowest hop. Values are for the settled form unless they say otherwise. A vacancy lies at that O site of the perfect film which is left over when all O are matched to those by the least movement, so it can move while trapped electrons stay on some of the same metals. An ionised one often settles at another site, and its main level then includes that move. Annealing, which wasn't done, would let an ionised one find lower sites and the glass close up further about it, and so raise its levels. A formation energy has the Fermi level at the conduction edge, counts O from ½O₂ and H from ½H₂ at rest, and has Kumagai and Oba's correction for a charge's images. A level (q/q′) is the Fermi level at which those charges tie. Levels are counted from the same method's conduction edge in the perfect cell, with its atoms at rest, so a negative one is in the gap and a positive one in the band. A site that has no such form, as one that traps nothing, has no value. Two sites of a cell that give the same values, as where they lead to one form, count once. The methods share their sites, so they can agree on a difference that is only the sites' scatter, and the margin is only about one standard error of a difference. From each method's conduction edge, 29 levels lay on average 0.57 eV higher in r²SCAN than in the RPA with G₀W₀'s edge, and 0.40 higher in HSE06 (19 and 14% of G₀W₀'s gap). DD-PBE0's and HISS's differed from the RPA's by 2 and 5% of it (root mean squares), though their gaps are 17% wider. In a larger sample r²SCAN's offset from the RPA was about 60% greater in Ga₂O₃ than in In-rich films, and HSE06's 35% (from seven and eight levels), so both probably understate a fall in levels with Ga. Shallow forms may ionise in a larger cell, and are commonest in films with little Ga. We found no measured thermodynamic level or formation energy of this defect in an amorphous film, so those and their trends with composition are unchecked. In crystalline ZnO, each method makes the vacancy deep, with no stable +1 charge, as is observed. Its filled level's depth there was 32% (1.0 eV) less than its absorption peak's energy in HSE06, which misses our bar of 0.8 eV, and 9 to 11% less in DD-PBE0 and HISS. With no bar set, 53 neutral vacancies' filled levels in amorphous InGaZnO₄ were compared with the mean optical depths of states in two sorts of transistor, which were put down to vacancies only by comparison with DFT. On average HSE06's were 17 and 31% too shallow, DD-PBE0's 36 and 13% too deep, and HISS's within 15%. HSE06's gap of amorphous InGaZnO₄ is 21% under measured ones, and DD-PBE0's and HISS's are 8 to 9% over."], "members": [{"member": "In:Ga:Zn = 5:1:3, cooled at 10 K/ps", "note": "Over 17 of 24 sites, with a standard error of about 0.07. It leaves out the 2 at which r²SCAN traps nothing, and so is probably too deep for the film as a whole. At 4 of those 17 sites it rests on a form that is shallow in r²SCAN, with a filled level over the conduction edge or within 0.3 eV of it, and half or more of such forms ionised in a larger cell.", "r²SCAN": 0.58, "HSE06": 0.39, "DD-PBE0": 0.08, "HISS": 0.08, "HSE06, relaxed": 0.35}, {"member": "In:Ga:Zn = 5:1:6, cooled at 10 K/ps", "note": "Over 25 of 28 sites, with a standard error of about 0.07. It leaves out the 2 at which r²SCAN traps nothing, and so is probably too deep for the film as a whole. At 4 of those 25 sites it rests on a form that is shallow in r²SCAN, with a filled level over the conduction edge or within 0.3 eV of it, and half or more of such forms ionised in a larger cell.", "r²SCAN": 0.41, "HSE06": 0.2, "DD-PBE0": -0.12, "HISS": -0.11, "HSE06, relaxed": 0.17}], "agreement": {"margin": 0.1, "all methods": {"on_each_member's_sign": {"agree": 0, "disagree": 1, "too_close_to_tell": 1}, "on_each_pair's_order": {"agree": 1, "disagree": 0}}, "HSE06 against r²SCAN": {"on_each_member's_sign": {"agree": 2, "disagree": 0}, "on_each_pair's_order": {"agree": 1, "disagree": 0}, "mean_difference": -0.2, "mean_absolute_difference_as_percent_of_the_mean_size": 40.4, "mean_absolute_difference_in_changes_between_members_as_percent_of_their_mean_size": 11.8}, "DD-PBE0 against r²SCAN": {"on_each_member's_sign": {"agree": 0, "disagree": 1, "too_close_to_tell": 1}, "on_each_pair's_order": {"agree": 1, "disagree": 0}, "mean_difference": -0.515, "mean_absolute_difference_as_percent_of_the_mean_size": 104.0, "mean_absolute_difference_in_changes_between_members_as_percent_of_their_mean_size": 17.6}, "HISS against r²SCAN": {"on_each_member's_sign": {"agree": 0, "disagree": 1, "too_close_to_tell": 1}, "on_each_pair's_order": {"agree": 1, "disagree": 0}, "mean_difference": -0.51, "mean_absolute_difference_as_percent_of_the_mean_size": 103.0, "mean_absolute_difference_in_changes_between_members_as_percent_of_their_mean_size": 11.8}, "HSE06, relaxed against r²SCAN": {"on_each_member's_sign": {"agree": 2, "disagree": 0}, "on_each_pair's_order": {"agree": 1, "disagree": 0}, "mean_difference": -0.235, "mean_absolute_difference_as_percent_of_the_mean_size": 47.5, "mean_absolute_difference_in_changes_between_members_as_percent_of_their_mean_size": 5.9}}}, {"quantity": "the mean over sites of the level (+2/0) from the conduction edge once each charge has made the most downhill of its lowest few hops, if any, in eV", "methods_and_checks": ["Plane-wave PAW DFT, in periodic amorphous cells of about 72 metal atoms that a learned potential quenched and r²SCAN relaxed. r²SCAN found the structures, and the hybrids are single points there. DD-PBE0 has 1/ε∞ of exact exchange, and HISS is a double range-separated hybrid. \"HSE06, relaxed\" is no single point, but has each structure converged again in HSE06. At each charge DFT relaxed starting structures about the site, and for a full shell that stayed there a learned potential proposed more. The lowest form at the site was taken, which needn't be the lowest in the cell. Where hops were searched, it then settled, step by step, into any lower minimum that it reaches with its electrons kept, either over less than 0.2 eV or, if that minimum is no hop away, by a way no higher than its lowest hop. Values are for the settled form unless they say otherwise. A vacancy lies at that O site of the perfect film which is left over when all O are matched to those by the least movement, so it can move while trapped electrons stay on some of the same metals. An ionised one often settles at another site, and its main level then includes that move. Annealing, which wasn't done, would let an ionised one find lower sites and the glass close up further about it, and so raise its levels. A formation energy has the Fermi level at the conduction edge, counts O from ½O₂ and H from ½H₂ at rest, and has Kumagai and Oba's correction for a charge's images. A level (q/q′) is the Fermi level at which those charges tie. Levels are counted from the same method's conduction edge in the perfect cell, with its atoms at rest, so a negative one is in the gap and a positive one in the band. A site that has no such form, as one that traps nothing, has no value. Two sites of a cell that give the same values, as where they lead to one form, count once. The methods share their sites, so they can agree on a difference that is only the sites' scatter, and the margin is only about one standard error of a difference. From each method's conduction edge, 29 levels lay on average 0.57 eV higher in r²SCAN than in the RPA with G₀W₀'s edge, and 0.40 higher in HSE06 (19 and 14% of G₀W₀'s gap). DD-PBE0's and HISS's differed from the RPA's by 2 and 5% of it (root mean squares), though their gaps are 17% wider. In a larger sample r²SCAN's offset from the RPA was about 60% greater in Ga₂O₃ than in In-rich films, and HSE06's 35% (from seven and eight levels), so both probably understate a fall in levels with Ga. Shallow forms may ionise in a larger cell, and are commonest in films with little Ga. We found no measured thermodynamic level or formation energy of this defect in an amorphous film, so those and their trends with composition are unchecked. In crystalline ZnO, each method makes the vacancy deep, with no stable +1 charge, as is observed. Its filled level's depth there was 32% (1.0 eV) less than its absorption peak's energy in HSE06, which misses our bar of 0.8 eV, and 9 to 11% less in DD-PBE0 and HISS. With no bar set, 53 neutral vacancies' filled levels in amorphous InGaZnO₄ were compared with the mean optical depths of states in two sorts of transistor, which were put down to vacancies only by comparison with DFT. On average HSE06's were 17 and 31% too shallow, DD-PBE0's 36 and 13% too deep, and HISS's within 15%. HSE06's gap of amorphous InGaZnO₄ is 21% under measured ones, and DD-PBE0's and HISS's are 8 to 9% over."], "members": [{"member": "In:Ga:Zn = 5:1:3, cooled at 10 K/ps", "note": "Over 21 of 24 sites, with a standard error of about 0.06. It leaves out the 2 at which r²SCAN traps nothing, and so is probably too deep for the film as a whole. At 5 of those 21 sites it rests on a form that is shallow in r²SCAN, with a filled level over the conduction edge or within 0.3 eV of it, and half or more of such forms ionised in a larger cell.", "r²SCAN": 0.82, "HSE06": 0.64, "DD-PBE0": 0.33, "HISS": 0.34}, {"member": "In:Ga:Zn = 5:1:6, cooled at 10 K/ps", "note": "Over 23 of 28 sites, with a standard error of about 0.07. It leaves out the 2 at which r²SCAN traps nothing, and so is probably too deep for the film as a whole. At 4 of those 23 sites it rests on a form that is shallow in r²SCAN, with a filled level over the conduction edge or within 0.3 eV of it, and half or more of such forms ionised in a larger cell.", "r²SCAN": 0.62, "HSE06": 0.44, "DD-PBE0": 0.12, "HISS": 0.17, "HSE06, relaxed": 0.41}], "agreement": {"margin": 0.1, "all methods": {"on_each_member's_sign": {"agree": 2, "disagree": 0}, "on_each_pair's_order": {"agree": 1, "disagree": 0}}, "HSE06 against r²SCAN": {"on_each_member's_sign": {"agree": 2, "disagree": 0}, "on_each_pair's_order": {"agree": 1, "disagree": 0}, "mean_difference": -0.18, "mean_absolute_difference_as_percent_of_the_mean_size": 25.0, "mean_absolute_difference_in_changes_between_members_as_percent_of_their_mean_size": 0.0}, "DD-PBE0 against r²SCAN": {"on_each_member's_sign": {"agree": 2, "disagree": 0}, "on_each_pair's_order": {"agree": 1, "disagree": 0}, "mean_difference": -0.495, "mean_absolute_difference_as_percent_of_the_mean_size": 68.8, "mean_absolute_difference_in_changes_between_members_as_percent_of_their_mean_size": 5.0}, "HISS against r²SCAN": {"on_each_member's_sign": {"agree": 2, "disagree": 0}, "on_each_pair's_order": {"agree": 1, "disagree": 0}, "mean_difference": -0.465, "mean_absolute_difference_as_percent_of_the_mean_size": 64.6, "mean_absolute_difference_in_changes_between_members_as_percent_of_their_mean_size": 15.0}}}, {"quantity": "the mean over sites of the level (+2/0) from the conduction edge with both charges at the chosen site, before any settling elsewhere, in eV", "methods_and_checks": ["Plane-wave PAW DFT, in periodic amorphous cells of about 72 metal atoms that a learned potential quenched and r²SCAN relaxed. r²SCAN found the structures, and the hybrids are single points there. DD-PBE0 has 1/ε∞ of exact exchange, and HISS is a double range-separated hybrid. \"HSE06, relaxed\" is no single point, but has each structure converged again in HSE06. At each charge DFT relaxed starting structures about the site, and for a full shell that stayed there a learned potential proposed more. The lowest form at the site was taken, which needn't be the lowest in the cell. Where hops were searched, it then settled, step by step, into any lower minimum that it reaches with its electrons kept, either over less than 0.2 eV or, if that minimum is no hop away, by a way no higher than its lowest hop. Values are for the settled form unless they say otherwise. A vacancy lies at that O site of the perfect film which is left over when all O are matched to those by the least movement, so it can move while trapped electrons stay on some of the same metals. An ionised one often settles at another site, and its main level then includes that move. Annealing, which wasn't done, would let an ionised one find lower sites and the glass close up further about it, and so raise its levels. A formation energy has the Fermi level at the conduction edge, counts O from ½O₂ and H from ½H₂ at rest, and has Kumagai and Oba's correction for a charge's images. A level (q/q′) is the Fermi level at which those charges tie. Levels are counted from the same method's conduction edge in the perfect cell, with its atoms at rest, so a negative one is in the gap and a positive one in the band. A site that has no such form, as one that traps nothing, has no value. Two sites of a cell that give the same values, as where they lead to one form, count once. The methods share their sites, so they can agree on a difference that is only the sites' scatter, and the margin is only about one standard error of a difference. From each method's conduction edge, 29 levels lay on average 0.57 eV higher in r²SCAN than in the RPA with G₀W₀'s edge, and 0.40 higher in HSE06 (19 and 14% of G₀W₀'s gap). DD-PBE0's and HISS's differed from the RPA's by 2 and 5% of it (root mean squares), though their gaps are 17% wider. In a larger sample r²SCAN's offset from the RPA was about 60% greater in Ga₂O₃ than in In-rich films, and HSE06's 35% (from seven and eight levels), so both probably understate a fall in levels with Ga. Shallow forms may ionise in a larger cell, and are commonest in films with little Ga. We found no measured thermodynamic level or formation energy of this defect in an amorphous film, so those and their trends with composition are unchecked. In crystalline ZnO, each method makes the vacancy deep, with no stable +1 charge, as is observed. Its filled level's depth there was 32% (1.0 eV) less than its absorption peak's energy in HSE06, which misses our bar of 0.8 eV, and 9 to 11% less in DD-PBE0 and HISS. With no bar set, 53 neutral vacancies' filled levels in amorphous InGaZnO₄ were compared with the mean optical depths of states in two sorts of transistor, which were put down to vacancies only by comparison with DFT. On average HSE06's were 17 and 31% too shallow, DD-PBE0's 36 and 13% too deep, and HISS's within 15%. HSE06's gap of amorphous InGaZnO₄ is 21% under measured ones, and DD-PBE0's and HISS's are 8 to 9% over."], "members": [{"member": "In:Ga:Zn = 5:1:3, cooled at 10 K/ps", "note": "Over 19 of 24 sites, with a standard error of about 0.06. It leaves out the 2 at which r²SCAN traps nothing, and so is probably too deep for the film as a whole. At 5 of those 19 sites it rests on a form that is shallow in r²SCAN, with a filled level over the conduction edge or within 0.3 eV of it, and half or more of such forms ionised in a larger cell.", "r²SCAN": 0.41, "HSE06": 0.22, "DD-PBE0": -0.1, "HISS": -0.1}, {"member": "In:Ga:Zn = 5:1:6, cooled at 10 K/ps", "note": "Over 24 of 28 sites, with a standard error of about 0.06. It leaves out the 2 at which r²SCAN traps nothing, and so is probably too deep for the film as a whole. At 4 of those 24 sites it rests on a form that is shallow in r²SCAN, with a filled level over the conduction edge or within 0.3 eV of it, and half or more of such forms ionised in a larger cell.", "r²SCAN": 0.3, "HSE06": 0.09, "DD-PBE0": -0.23, "HISS": -0.23, "HSE06, relaxed": 0.06}], "agreement": {"margin": 0.09, "all methods": {"on_each_member's_sign": {"agree": 0, "disagree": 2}, "on_each_pair's_order": {"agree": 1, "disagree": 0}}, "HSE06 against r²SCAN": {"on_each_member's_sign": {"agree": 1, "disagree": 0, "too_close_to_tell": 1}, "on_each_pair's_order": {"agree": 1, "disagree": 0}, "mean_difference": -0.2, "mean_absolute_difference_as_percent_of_the_mean_size": 56.3, "mean_absolute_difference_in_changes_between_members_as_percent_of_their_mean_size": 18.2}, "DD-PBE0 against r²SCAN": {"on_each_member's_sign": {"agree": 0, "disagree": 2}, "on_each_pair's_order": {"agree": 1, "disagree": 0}, "mean_difference": -0.52, "mean_absolute_difference_as_percent_of_the_mean_size": 146.5, "mean_absolute_difference_in_changes_between_members_as_percent_of_their_mean_size": 18.2}, "HISS against r²SCAN": {"on_each_member's_sign": {"agree": 0, "disagree": 2}, "on_each_pair's_order": {"agree": 1, "disagree": 0}, "mean_difference": -0.52, "mean_absolute_difference_as_percent_of_the_mean_size": 146.5, "mean_absolute_difference_in_changes_between_members_as_percent_of_their_mean_size": 18.2}}}, {"quantity": "the mean over sites of the formation energy at charge +2, in eV", "methods_and_checks": ["Plane-wave PAW DFT, in periodic amorphous cells of about 72 metal atoms that a learned potential quenched and r²SCAN relaxed. r²SCAN found the structures, and the hybrids are single points there. DD-PBE0 has 1/ε∞ of exact exchange, and HISS is a double range-separated hybrid. \"HSE06, relaxed\" is no single point, but has each structure converged again in HSE06. At each charge DFT relaxed starting structures about the site, and for a full shell that stayed there a learned potential proposed more. The lowest form at the site was taken, which needn't be the lowest in the cell. Where hops were searched, it then settled, step by step, into any lower minimum that it reaches with its electrons kept, either over less than 0.2 eV or, if that minimum is no hop away, by a way no higher than its lowest hop. Values are for the settled form unless they say otherwise. A vacancy lies at that O site of the perfect film which is left over when all O are matched to those by the least movement, so it can move while trapped electrons stay on some of the same metals. An ionised one often settles at another site, and its main level then includes that move. Annealing, which wasn't done, would let an ionised one find lower sites and the glass close up further about it, and so raise its levels. A formation energy has the Fermi level at the conduction edge, counts O from ½O₂ and H from ½H₂ at rest, and has Kumagai and Oba's correction for a charge's images. A level (q/q′) is the Fermi level at which those charges tie. Levels are counted from the same method's conduction edge in the perfect cell, with its atoms at rest, so a negative one is in the gap and a positive one in the band. A site that has no such form, as one that traps nothing, has no value. Two sites of a cell that give the same values, as where they lead to one form, count once. The methods share their sites, so they can agree on a difference that is only the sites' scatter, and the margin is only about one standard error of a difference. From each method's conduction edge, 29 levels lay on average 0.57 eV higher in r²SCAN than in the RPA with G₀W₀'s edge, and 0.40 higher in HSE06 (19 and 14% of G₀W₀'s gap). DD-PBE0's and HISS's differed from the RPA's by 2 and 5% of it (root mean squares), though their gaps are 17% wider. In a larger sample r²SCAN's offset from the RPA was about 60% greater in Ga₂O₃ than in In-rich films, and HSE06's 35% (from seven and eight levels), so both probably understate a fall in levels with Ga. Shallow forms may ionise in a larger cell, and are commonest in films with little Ga. We found no measured thermodynamic level or formation energy of this defect in an amorphous film, so those and their trends with composition are unchecked. In crystalline ZnO, each method makes the vacancy deep, with no stable +1 charge, as is observed. Its filled level's depth there was 32% (1.0 eV) less than its absorption peak's energy in HSE06, which misses our bar of 0.8 eV, and 9 to 11% less in DD-PBE0 and HISS. With no bar set, 53 neutral vacancies' filled levels in amorphous InGaZnO₄ were compared with the mean optical depths of states in two sorts of transistor, which were put down to vacancies only by comparison with DFT. On average HSE06's were 17 and 31% too shallow, DD-PBE0's 36 and 13% too deep, and HISS's within 15%. HSE06's gap of amorphous InGaZnO₄ is 21% under measured ones, and DD-PBE0's and HISS's are 8 to 9% over."], "members": [{"member": "In:Ga:Zn = 5:1:3, cooled at 10 K/ps", "note": "Over 23 of 24 sites, with a standard error of about 0.13.", "r²SCAN": 2.32, "HSE06": 2.46, "DD-PBE0": 3.13, "HISS": 3.54, "HSE06, relaxed": 2.54}, {"member": "In:Ga:Zn = 5:1:6, cooled at 10 K/ps", "note": "Over 27 of 28 sites, with a standard error of about 0.12.", "r²SCAN": 2.54, "HSE06": 2.73, "DD-PBE0": 3.41, "HISS": 3.79, "HSE06, relaxed": 2.8}], "agreement": {"margin": 0.18, "all methods": {"on_each_member's_sign": {"agree": 2, "disagree": 0}, "on_each_pair's_order": {"agree": 1, "disagree": 0}}, "HSE06 against r²SCAN": {"on_each_member's_sign": {"agree": 2, "disagree": 0}, "on_each_pair's_order": {"agree": 1, "disagree": 0}, "mean_difference": 0.165, "mean_absolute_difference_as_percent_of_the_mean_size": 6.8, "mean_absolute_difference_in_changes_between_members_as_percent_of_their_mean_size": 22.7}, "DD-PBE0 against r²SCAN": {"on_each_member's_sign": {"agree": 2, "disagree": 0}, "on_each_pair's_order": {"agree": 1, "disagree": 0}, "mean_difference": 0.84, "mean_absolute_difference_as_percent_of_the_mean_size": 34.6, "mean_absolute_difference_in_changes_between_members_as_percent_of_their_mean_size": 27.3}, "HISS against r²SCAN": {"on_each_member's_sign": {"agree": 2, "disagree": 0}, "on_each_pair's_order": {"agree": 1, "disagree": 0}, "mean_difference": 1.24, "mean_absolute_difference_as_percent_of_the_mean_size": 50.8, "mean_absolute_difference_in_changes_between_members_as_percent_of_their_mean_size": 13.6}, "HSE06, relaxed against r²SCAN": {"on_each_member's_sign": {"agree": 2, "disagree": 0}, "on_each_pair's_order": {"agree": 1, "disagree": 0}, "mean_difference": 0.24, "mean_absolute_difference_as_percent_of_the_mean_size": 9.9, "mean_absolute_difference_in_changes_between_members_as_percent_of_their_mean_size": 18.2}}}, {"quantity": "the mean over sites of the formation energy at charge 0, in eV", "methods_and_checks": ["Plane-wave PAW DFT, in periodic amorphous cells of about 72 metal atoms that a learned potential quenched and r²SCAN relaxed. r²SCAN found the structures, and the hybrids are single points there. DD-PBE0 has 1/ε∞ of exact exchange, and HISS is a double range-separated hybrid. \"HSE06, relaxed\" is no single point, but has each structure converged again in HSE06. At each charge DFT relaxed starting structures about the site, and for a full shell that stayed there a learned potential proposed more. The lowest form at the site was taken, which needn't be the lowest in the cell. Where hops were searched, it then settled, step by step, into any lower minimum that it reaches with its electrons kept, either over less than 0.2 eV or, if that minimum is no hop away, by a way no higher than its lowest hop. Values are for the settled form unless they say otherwise. A vacancy lies at that O site of the perfect film which is left over when all O are matched to those by the least movement, so it can move while trapped electrons stay on some of the same metals. An ionised one often settles at another site, and its main level then includes that move. Annealing, which wasn't done, would let an ionised one find lower sites and the glass close up further about it, and so raise its levels. A formation energy has the Fermi level at the conduction edge, counts O from ½O₂ and H from ½H₂ at rest, and has Kumagai and Oba's correction for a charge's images. A level (q/q′) is the Fermi level at which those charges tie. Levels are counted from the same method's conduction edge in the perfect cell, with its atoms at rest, so a negative one is in the gap and a positive one in the band. A site that has no such form, as one that traps nothing, has no value. Two sites of a cell that give the same values, as where they lead to one form, count once. The methods share their sites, so they can agree on a difference that is only the sites' scatter, and the margin is only about one standard error of a difference. From each method's conduction edge, 29 levels lay on average 0.57 eV higher in r²SCAN than in the RPA with G₀W₀'s edge, and 0.40 higher in HSE06 (19 and 14% of G₀W₀'s gap). DD-PBE0's and HISS's differed from the RPA's by 2 and 5% of it (root mean squares), though their gaps are 17% wider. In a larger sample r²SCAN's offset from the RPA was about 60% greater in Ga₂O₃ than in In-rich films, and HSE06's 35% (from seven and eight levels), so both probably understate a fall in levels with Ga. Shallow forms may ionise in a larger cell, and are commonest in films with little Ga. We found no measured thermodynamic level or formation energy of this defect in an amorphous film, so those and their trends with composition are unchecked. In crystalline ZnO, each method makes the vacancy deep, with no stable +1 charge, as is observed. Its filled level's depth there was 32% (1.0 eV) less than its absorption peak's energy in HSE06, which misses our bar of 0.8 eV, and 9 to 11% less in DD-PBE0 and HISS. With no bar set, 53 neutral vacancies' filled levels in amorphous InGaZnO₄ were compared with the mean optical depths of states in two sorts of transistor, which were put down to vacancies only by comparison with DFT. On average HSE06's were 17 and 31% too shallow, DD-PBE0's 36 and 13% too deep, and HISS's within 15%. HSE06's gap of amorphous InGaZnO₄ is 21% under measured ones, and DD-PBE0's and HISS's are 8 to 9% over."], "members": [{"member": "In:Ga:Zn = 5:1:3, cooled at 10 K/ps", "note": "Over 18 of 24 sites, with a standard error of about 0.09. At 4 of those 18 sites it rests on a form that is shallow in r²SCAN, with a filled level over the conduction edge or within 0.3 eV of it, and half or more of such forms ionised in a larger cell.", "r²SCAN": 3.64, "HSE06": 3.43, "DD-PBE0": 3.46, "HISS": 3.9, "HSE06, relaxed": 3.43}, {"member": "In:Ga:Zn = 5:1:6, cooled at 10 K/ps", "note": "Over 26 of 28 sites, with a standard error of about 0.08. At 4 of those 26 sites it rests on a form that is shallow in r²SCAN, with a filled level over the conduction edge or within 0.3 eV of it, and half or more of such forms ionised in a larger cell.", "r²SCAN": 3.38, "HSE06": 3.16, "DD-PBE0": 3.19, "HISS": 3.6, "HSE06, relaxed": 3.16}], "agreement": {"margin": 0.12, "all methods": {"on_each_member's_sign": {"agree": 2, "disagree": 0}, "on_each_pair's_order": {"agree": 1, "disagree": 0}}, "HSE06 against r²SCAN": {"on_each_member's_sign": {"agree": 2, "disagree": 0}, "on_each_pair's_order": {"agree": 1, "disagree": 0}, "mean_difference": -0.215, "mean_absolute_difference_as_percent_of_the_mean_size": 6.1, "mean_absolute_difference_in_changes_between_members_as_percent_of_their_mean_size": 3.8}, "DD-PBE0 against r²SCAN": {"on_each_member's_sign": {"agree": 2, "disagree": 0}, "on_each_pair's_order": {"agree": 1, "disagree": 0}, "mean_difference": -0.185, "mean_absolute_difference_as_percent_of_the_mean_size": 5.3, "mean_absolute_difference_in_changes_between_members_as_percent_of_their_mean_size": 3.8}, "HISS against r²SCAN": {"on_each_member's_sign": {"agree": 2, "disagree": 0}, "on_each_pair's_order": {"agree": 1, "disagree": 0}, "mean_difference": 0.24, "mean_absolute_difference_as_percent_of_the_mean_size": 6.8, "mean_absolute_difference_in_changes_between_members_as_percent_of_their_mean_size": 15.4}, "HSE06, relaxed against r²SCAN": {"on_each_member's_sign": {"agree": 2, "disagree": 0}, "on_each_pair's_order": {"agree": 1, "disagree": 0}, "mean_difference": -0.215, "mean_absolute_difference_as_percent_of_the_mean_size": 6.1, "mean_absolute_difference_in_changes_between_members_as_percent_of_their_mean_size": 3.8}}}, {"quantity": "the mean over sites of the trapped electrons' Kohn–Sham level, where it's the highest filled one, at charge 0, from the conduction edge, in eV", "methods_and_checks": ["Plane-wave PAW DFT, in periodic amorphous cells of about 72 metal atoms that a learned potential quenched and r²SCAN relaxed. r²SCAN found the structures, and the hybrids are single points there. DD-PBE0 has 1/ε∞ of exact exchange, and HISS is a double range-separated hybrid. \"HSE06, relaxed\" is no single point, but has each structure converged again in HSE06. At each charge DFT relaxed starting structures about the site, and for a full shell that stayed there a learned potential proposed more. The lowest form at the site was taken, which needn't be the lowest in the cell. Where hops were searched, it then settled, step by step, into any lower minimum that it reaches with its electrons kept, either over less than 0.2 eV or, if that minimum is no hop away, by a way no higher than its lowest hop. Values are for the settled form unless they say otherwise. A vacancy lies at that O site of the perfect film which is left over when all O are matched to those by the least movement, so it can move while trapped electrons stay on some of the same metals. An ionised one often settles at another site, and its main level then includes that move. Annealing, which wasn't done, would let an ionised one find lower sites and the glass close up further about it, and so raise its levels. A formation energy has the Fermi level at the conduction edge, counts O from ½O₂ and H from ½H₂ at rest, and has Kumagai and Oba's correction for a charge's images. A level (q/q′) is the Fermi level at which those charges tie. Levels are counted from the same method's conduction edge in the perfect cell, with its atoms at rest, so a negative one is in the gap and a positive one in the band. A site that has no such form, as one that traps nothing, has no value. Two sites of a cell that give the same values, as where they lead to one form, count once. The methods share their sites, so they can agree on a difference that is only the sites' scatter, and the margin is only about one standard error of a difference. From each method's conduction edge, 29 levels lay on average 0.57 eV higher in r²SCAN than in the RPA with G₀W₀'s edge, and 0.40 higher in HSE06 (19 and 14% of G₀W₀'s gap). DD-PBE0's and HISS's differed from the RPA's by 2 and 5% of it (root mean squares), though their gaps are 17% wider. In a larger sample r²SCAN's offset from the RPA was about 60% greater in Ga₂O₃ than in In-rich films, and HSE06's 35% (from seven and eight levels), so both probably understate a fall in levels with Ga. Shallow forms may ionise in a larger cell, and are commonest in films with little Ga. We found no measured thermodynamic level or formation energy of this defect in an amorphous film, so those and their trends with composition are unchecked. In crystalline ZnO, each method makes the vacancy deep, with no stable +1 charge, as is observed. Its filled level's depth there was 32% (1.0 eV) less than its absorption peak's energy in HSE06, which misses our bar of 0.8 eV, and 9 to 11% less in DD-PBE0 and HISS. With no bar set, 53 neutral vacancies' filled levels in amorphous InGaZnO₄ were compared with the mean optical depths of states in two sorts of transistor, which were put down to vacancies only by comparison with DFT. On average HSE06's were 17 and 31% too shallow, DD-PBE0's 36 and 13% too deep, and HISS's within 15%. HSE06's gap of amorphous InGaZnO₄ is 21% under measured ones, and DD-PBE0's and HISS's are 8 to 9% over."], "members": [{"member": "In:Ga:Zn = 5:1:3, cooled at 10 K/ps", "note": "Over 18 of 24 sites, with a standard error of about 0.07. It leaves out any site whose level is buried in the valence band in one of these methods, and so may be too shallow. At 4 of those 18 sites it rests on a form that is shallow in r²SCAN, with a filled level over the conduction edge or within 0.3 eV of it, and half or more of such forms ionised in a larger cell.", "r²SCAN": -0.48, "HSE06": -1.02, "DD-PBE0": -1.7, "HISS": -1.5, "HSE06, relaxed": -1.11}, {"member": "In:Ga:Zn = 5:1:6, cooled at 10 K/ps", "note": "Over 25 of 28 sites, with a standard error of about 0.07. It leaves out any site whose level is buried in the valence band in one of these methods, and so may be too shallow. At 4 of those 25 sites it rests on a form that is shallow in r²SCAN, with a filled level over the conduction edge or within 0.3 eV of it, and half or more of such forms ionised in a larger cell.", "r²SCAN": -0.46, "HSE06": -1.02, "DD-PBE0": -1.71, "HISS": -1.51, "HSE06, relaxed": -1.12}], "agreement": {"margin": 0.1, "all methods": {"on_each_member's_sign": {"agree": 2, "disagree": 0}, "on_each_pair's_order": {"agree": 0, "disagree": 0, "too_close_to_tell": 1}}, "HSE06 against r²SCAN": {"on_each_member's_sign": {"agree": 2, "disagree": 0}, "on_each_pair's_order": {"agree": 0, "disagree": 0, "too_close_to_tell": 1}, "mean_difference": -0.55, "mean_absolute_difference_as_percent_of_the_mean_size": 117.0, "mean_absolute_difference_in_changes_between_members_as_percent_of_their_mean_size": null}, "DD-PBE0 against r²SCAN": {"on_each_member's_sign": {"agree": 2, "disagree": 0}, "on_each_pair's_order": {"agree": 0, "disagree": 0, "too_close_to_tell": 1}, "mean_difference": -1.23, "mean_absolute_difference_as_percent_of_the_mean_size": 262.8, "mean_absolute_difference_in_changes_between_members_as_percent_of_their_mean_size": null}, "HISS against r²SCAN": {"on_each_member's_sign": {"agree": 2, "disagree": 0}, "on_each_pair's_order": {"agree": 0, "disagree": 0, "too_close_to_tell": 1}, "mean_difference": -1.04, "mean_absolute_difference_as_percent_of_the_mean_size": 220.2, "mean_absolute_difference_in_changes_between_members_as_percent_of_their_mean_size": null}, "HSE06, relaxed against r²SCAN": {"on_each_member's_sign": {"agree": 2, "disagree": 0}, "on_each_pair's_order": {"agree": 0, "disagree": 0, "too_close_to_tell": 1}, "mean_difference": -0.645, "mean_absolute_difference_as_percent_of_the_mean_size": 137.2, "mean_absolute_difference_in_changes_between_members_as_percent_of_their_mean_size": null}}}, {"quantity": "the mean over sites of the barrier of the lowest hop found at charge +2 (the vacancy moves), in eV", "methods_and_checks": ["Plane-wave PAW DFT, in periodic amorphous cells of about 72 metal atoms that a learned potential quenched and r²SCAN relaxed. r²SCAN found the structures, and the hybrids are single points there. DD-PBE0 has 1/ε∞ of exact exchange, and HISS is a double range-separated hybrid. \"HSE06, relaxed\" is no single point, but has each structure converged again in HSE06. At each charge DFT relaxed starting structures about the site, and for a full shell that stayed there a learned potential proposed more. The lowest form at the site was taken, which needn't be the lowest in the cell. Where hops were searched, it then settled, step by step, into any lower minimum that it reaches with its electrons kept, either over less than 0.2 eV or, if that minimum is no hop away, by a way no higher than its lowest hop. Values are for the settled form unless they say otherwise. A vacancy lies at that O site of the perfect film which is left over when all O are matched to those by the least movement, so it can move while trapped electrons stay on some of the same metals. An ionised one often settles at another site, and its main level then includes that move. Annealing, which wasn't done, would let an ionised one find lower sites and the glass close up further about it, and so raise its levels. A hop moves an O or H by over 1.5 Å to another site, or changes what an H is bonded to. It keeps any trapped electrons at every minimum and saddle on its way, and in r²SCAN has a barrier back of at least 0.15 eV. Its barrier is r²SCAN's highest saddle over the start, with no zero-point energy or correction for images. Where it has several, those within 0.1 eV of that one were tested too, and some lower ones, as where its prefactor is large. Its rate adds the waiting time over any of them that lengthens the wait by a quarter or more in some method. An untested one may still be the slowest. A rate is along that one way, and counts no time in any minimum but the start. A hop's end may fall further. A single hop may be undone, so these aren't the activation energies of diffusion. A hop is a site's lowest of its sort in r²SCAN, even where the defect would sooner ionise. A site has no value where none of that sort was converged, and may have none where its search suggests a lower one, so those that have one needn't be typical. Nor has it one in a method in which the hop is shallow, with a filled level at its start or a counted saddle over the conduction edge or within 0.3 eV of it. Two sites of a cell that give the same values, as where they lead to one form, count once. The methods share their sites, so they can agree on a difference that is only the sites' scatter, and the margin is only about one standard error of a difference. Against the RPA at the same structures, 36 barriers of defects with H were on average 12% lower in r²SCAN, and 7 to 8% in HSE06 and DD-PBE0, while HISS's scattered by 12%. For 24 of bare vacancies, the root mean square difference was 5% in HSE06 and DD-PBE0, 10% in r²SCAN and 14% in HISS. Converged again in cells eight times as large, in r²SCAN at the lower cutoff, 61 barriers moved by 0.10 eV (root mean square; 12% of their mean), and most where the defect rearranges the film widely. Nine more had saddles whose filled level lay over r²SCAN's conduction edge or within 0.3 eV of it, and at least four of those ionised. Even with their electrons kept at the defect, the nine fell by 25% on average (17% in HSE06 at those structures), and two by over 75%. We found no measured barrier or rate that is known to be this defect's, so these values are unchecked. Models of films' anneals and transistors' drift that were built on like calculations have missed their tests against measurements."], "members": [{"member": "In:Ga:Zn = 5:1:3, cooled at 10 K/ps", "note": "Over 21 of 24 sites, with a standard error of about 0.08.", "r²SCAN": 0.68, "HSE06": 0.7, "DD-PBE0": 0.7, "HISS": 0.72, "HSE06, relaxed": 0.7}, {"member": "In:Ga:Zn = 5:1:6, cooled at 10 K/ps", "note": "Over 27 of 28 sites, with a standard error of about 0.04.", "r²SCAN": 0.45, "HSE06": 0.49, "DD-PBE0": 0.49, "HISS": 0.55, "HSE06, relaxed": 0.49}], "agreement": {"margin": 0.11, "all methods": {"on_each_member's_sign": {"agree": 2, "disagree": 0}, "on_each_pair's_order": {"agree": 1, "disagree": 0}}, "HSE06 against r²SCAN": {"on_each_member's_sign": {"agree": 2, "disagree": 0}, "on_each_pair's_order": {"agree": 1, "disagree": 0}, "mean_difference": 0.03, "mean_absolute_difference_as_percent_of_the_mean_size": 5.3, "mean_absolute_difference_in_changes_between_members_as_percent_of_their_mean_size": 8.7}, "DD-PBE0 against r²SCAN": {"on_each_member's_sign": {"agree": 2, "disagree": 0}, "on_each_pair's_order": {"agree": 1, "disagree": 0}, "mean_difference": 0.03, "mean_absolute_difference_as_percent_of_the_mean_size": 5.3, "mean_absolute_difference_in_changes_between_members_as_percent_of_their_mean_size": 8.7}, "HISS against r²SCAN": {"on_each_member's_sign": {"agree": 2, "disagree": 0}, "on_each_pair's_order": {"agree": 1, "disagree": 0}, "mean_difference": 0.07, "mean_absolute_difference_as_percent_of_the_mean_size": 12.4, "mean_absolute_difference_in_changes_between_members_as_percent_of_their_mean_size": 26.1}, "HSE06, relaxed against r²SCAN": {"on_each_member's_sign": {"agree": 2, "disagree": 0}, "on_each_pair's_order": {"agree": 1, "disagree": 0}, "mean_difference": 0.03, "mean_absolute_difference_as_percent_of_the_mean_size": 5.3, "mean_absolute_difference_in_changes_between_members_as_percent_of_their_mean_size": 8.7}}}, {"quantity": "the mean over sites of log10 of the rate per second of the lowest hop found at charge +2 (the vacancy moves), at 400 °C", "methods_and_checks": ["Plane-wave PAW DFT, in periodic amorphous cells of about 72 metal atoms that a learned potential quenched and r²SCAN relaxed. r²SCAN found the structures, and the hybrids are single points there. DD-PBE0 has 1/ε∞ of exact exchange, and HISS is a double range-separated hybrid. \"HSE06, relaxed\" is no single point, but has each structure converged again in HSE06. At each charge DFT relaxed starting structures about the site, and for a full shell that stayed there a learned potential proposed more. The lowest form at the site was taken, which needn't be the lowest in the cell. Where hops were searched, it then settled, step by step, into any lower minimum that it reaches with its electrons kept, either over less than 0.2 eV or, if that minimum is no hop away, by a way no higher than its lowest hop. Values are for the settled form unless they say otherwise. A vacancy lies at that O site of the perfect film which is left over when all O are matched to those by the least movement, so it can move while trapped electrons stay on some of the same metals. An ionised one often settles at another site, and its main level then includes that move. Annealing, which wasn't done, would let an ionised one find lower sites and the glass close up further about it, and so raise its levels. A hop moves an O or H by over 1.5 Å to another site, or changes what an H is bonded to. It keeps any trapped electrons at every minimum and saddle on its way, and in r²SCAN has a barrier back of at least 0.15 eV. Its barrier is r²SCAN's highest saddle over the start, with no zero-point energy or correction for images. Where it has several, those within 0.1 eV of that one were tested too, and some lower ones, as where its prefactor is large. Its rate adds the waiting time over any of them that lengthens the wait by a quarter or more in some method. An untested one may still be the slowest. A rate is along that one way, and counts no time in any minimum but the start. A hop's end may fall further. A single hop may be undone, so these aren't the activation energies of diffusion. A hop is a site's lowest of its sort in r²SCAN, even where the defect would sooner ionise. A site has no value where none of that sort was converged, and may have none where its search suggests a lower one, so those that have one needn't be typical. Nor has it one in a method in which the hop is shallow, with a filled level at its start or a counted saddle over the conduction edge or within 0.3 eV of it. Rates are from harmonic transition-state theory with quantum modes and no thermal expansion, times Skodje and Truhlar's tunnelling factor for a parabolic barrier. A prefactor is one saddle's rate divided by exp(−barrier/kT), so it includes the zero-point energy, which the barrier leaves out. Every method's rate has r²SCAN's prefactor, in which any other mode within 15 cm⁻¹ of zero counts as 15. Two sites of a cell that give the same values, as where they lead to one form, count once. The methods share their sites, so they can agree on a difference that is only the sites' scatter, and the margin is only about one standard error of a difference. Against the RPA at the same structures, 36 barriers of defects with H were on average 12% lower in r²SCAN, and 7 to 8% in HSE06 and DD-PBE0, while HISS's scattered by 12%. For 24 of bare vacancies, the root mean square difference was 5% in HSE06 and DD-PBE0, 10% in r²SCAN and 14% in HISS. Converged again in cells eight times as large, in r²SCAN at the lower cutoff, 61 barriers moved by 0.10 eV (root mean square; 12% of their mean), and most where the defect rearranges the film widely. Nine more had saddles whose filled level lay over r²SCAN's conduction edge or within 0.3 eV of it, and at least four of those ionised. Even with their electrons kept at the defect, the nine fell by 25% on average (17% in HSE06 at those structures), and two by over 75%. We found no measured barrier or rate that is known to be this defect's, so these values are unchecked. Models of films' anneals and transistors' drift that were built on like calculations have missed their tests against measurements."], "members": [{"member": "In:Ga:Zn = 5:1:3, cooled at 10 K/ps", "note": "Over 21 of 24 sites, with a standard error of about 0.53.", "r²SCAN": 7.7, "HSE06": 7.5, "DD-PBE0": 7.5, "HISS": 7.4, "HSE06, relaxed": 7.5}, {"member": "In:Ga:Zn = 5:1:6, cooled at 10 K/ps", "note": "Over 27 of 28 sites, with a standard error of about 0.28. At 1 of the 28 sites the hop is too fast for the theory in some method, and the mean takes its formula's rate all the same, up to kT/h.", "r²SCAN": 9.5, "HSE06": 9.2, "DD-PBE0": 9.2, "HISS": 8.8, "HSE06, relaxed": 9.2}], "agreement": {"margin": 0.75, "all methods": {"on_each_member's_sign": {"agree": 2, "disagree": 0}, "on_each_pair's_order": {"agree": 1, "disagree": 0}}, "HSE06 against r²SCAN": {"on_each_member's_sign": {"agree": 2, "disagree": 0}, "on_each_pair's_order": {"agree": 1, "disagree": 0}, "mean_difference": -0.25, "mean_absolute_difference_as_percent_of_the_mean_size": 2.9, "mean_absolute_difference_in_changes_between_members_as_percent_of_their_mean_size": 5.6}, "DD-PBE0 against r²SCAN": {"on_each_member's_sign": {"agree": 2, "disagree": 0}, "on_each_pair's_order": {"agree": 1, "disagree": 0}, "mean_difference": -0.25, "mean_absolute_difference_as_percent_of_the_mean_size": 2.9, "mean_absolute_difference_in_changes_between_members_as_percent_of_their_mean_size": 5.6}, "HISS against r²SCAN": {"on_each_member's_sign": {"agree": 2, "disagree": 0}, "on_each_pair's_order": {"agree": 1, "disagree": 0}, "mean_difference": -0.5, "mean_absolute_difference_as_percent_of_the_mean_size": 5.8, "mean_absolute_difference_in_changes_between_members_as_percent_of_their_mean_size": 22.2}, "HSE06, relaxed against r²SCAN": {"on_each_member's_sign": {"agree": 2, "disagree": 0}, "on_each_pair's_order": {"agree": 1, "disagree": 0}, "mean_difference": -0.25, "mean_absolute_difference_as_percent_of_the_mean_size": 2.9, "mean_absolute_difference_in_changes_between_members_as_percent_of_their_mean_size": 5.6}}}, {"quantity": "the mean over sites of the barrier of the lowest hop found at charge 0 (the vacancy moves), in eV", "methods_and_checks": ["Plane-wave PAW DFT, in periodic amorphous cells of about 72 metal atoms that a learned potential quenched and r²SCAN relaxed. r²SCAN found the structures, and the hybrids are single points there. DD-PBE0 has 1/ε∞ of exact exchange, and HISS is a double range-separated hybrid. \"HSE06, relaxed\" is no single point, but has each structure converged again in HSE06. At each charge DFT relaxed starting structures about the site, and for a full shell that stayed there a learned potential proposed more. The lowest form at the site was taken, which needn't be the lowest in the cell. Where hops were searched, it then settled, step by step, into any lower minimum that it reaches with its electrons kept, either over less than 0.2 eV or, if that minimum is no hop away, by a way no higher than its lowest hop. Values are for the settled form unless they say otherwise. A vacancy lies at that O site of the perfect film which is left over when all O are matched to those by the least movement, so it can move while trapped electrons stay on some of the same metals. An ionised one often settles at another site, and its main level then includes that move. Annealing, which wasn't done, would let an ionised one find lower sites and the glass close up further about it, and so raise its levels. A hop moves an O or H by over 1.5 Å to another site, or changes what an H is bonded to. It keeps any trapped electrons at every minimum and saddle on its way, and in r²SCAN has a barrier back of at least 0.15 eV. Its barrier is r²SCAN's highest saddle over the start, with no zero-point energy or correction for images. Where it has several, those within 0.1 eV of that one were tested too, and some lower ones, as where its prefactor is large. Its rate adds the waiting time over any of them that lengthens the wait by a quarter or more in some method. An untested one may still be the slowest. A rate is along that one way, and counts no time in any minimum but the start. A hop's end may fall further. A single hop may be undone, so these aren't the activation energies of diffusion. A hop is a site's lowest of its sort in r²SCAN, even where the defect would sooner ionise. A site has no value where none of that sort was converged, and may have none where its search suggests a lower one, so those that have one needn't be typical. Nor has it one in a method in which the hop is shallow, with a filled level at its start or a counted saddle over the conduction edge or within 0.3 eV of it. Two sites of a cell that give the same values, as where they lead to one form, count once. The methods share their sites, so they can agree on a difference that is only the sites' scatter, and the margin is only about one standard error of a difference. Against the RPA at the same structures, 36 barriers of defects with H were on average 12% lower in r²SCAN, and 7 to 8% in HSE06 and DD-PBE0, while HISS's scattered by 12%. For 24 of bare vacancies, the root mean square difference was 5% in HSE06 and DD-PBE0, 10% in r²SCAN and 14% in HISS. Converged again in cells eight times as large, in r²SCAN at the lower cutoff, 61 barriers moved by 0.10 eV (root mean square; 12% of their mean), and most where the defect rearranges the film widely. Nine more had saddles whose filled level lay over r²SCAN's conduction edge or within 0.3 eV of it, and at least four of those ionised. Even with their electrons kept at the defect, the nine fell by 25% on average (17% in HSE06 at those structures), and two by over 75%. We found no measured barrier or rate that is known to be this defect's, so these values are unchecked. Models of films' anneals and transistors' drift that were built on like calculations have missed their tests against measurements."], "members": [{"member": "In:Ga:Zn = 5:1:3, cooled at 10 K/ps", "note": "Over 15 of 24 sites, with a standard error of about 0.12. In r²SCAN the defect would probably ionise first at 14 of them, and the hop is shallow at 14 of them, where a larger cell would probably lower its barrier.", "DD-PBE0": 1.8}, {"member": "In:Ga:Zn = 5:1:6, cooled at 10 K/ps", "note": "Over 13 of 28 sites, with a standard error of about 0.20. In r²SCAN the defect would probably ionise first at 13 of them, and the hop is shallow at 11 of them, where a larger cell would probably lower its barrier.", "DD-PBE0": 1.95}]}, {"quantity": "the mean over sites of log10 of the rate per second of the lowest hop found at charge 0 (the vacancy moves), at 400 °C", "methods_and_checks": ["Plane-wave PAW DFT, in periodic amorphous cells of about 72 metal atoms that a learned potential quenched and r²SCAN relaxed. r²SCAN found the structures, and the hybrids are single points there. DD-PBE0 has 1/ε∞ of exact exchange, and HISS is a double range-separated hybrid. \"HSE06, relaxed\" is no single point, but has each structure converged again in HSE06. At each charge DFT relaxed starting structures about the site, and for a full shell that stayed there a learned potential proposed more. The lowest form at the site was taken, which needn't be the lowest in the cell. Where hops were searched, it then settled, step by step, into any lower minimum that it reaches with its electrons kept, either over less than 0.2 eV or, if that minimum is no hop away, by a way no higher than its lowest hop. Values are for the settled form unless they say otherwise. A vacancy lies at that O site of the perfect film which is left over when all O are matched to those by the least movement, so it can move while trapped electrons stay on some of the same metals. An ionised one often settles at another site, and its main level then includes that move. Annealing, which wasn't done, would let an ionised one find lower sites and the glass close up further about it, and so raise its levels. A hop moves an O or H by over 1.5 Å to another site, or changes what an H is bonded to. It keeps any trapped electrons at every minimum and saddle on its way, and in r²SCAN has a barrier back of at least 0.15 eV. Its barrier is r²SCAN's highest saddle over the start, with no zero-point energy or correction for images. Where it has several, those within 0.1 eV of that one were tested too, and some lower ones, as where its prefactor is large. Its rate adds the waiting time over any of them that lengthens the wait by a quarter or more in some method. An untested one may still be the slowest. A rate is along that one way, and counts no time in any minimum but the start. A hop's end may fall further. A single hop may be undone, so these aren't the activation energies of diffusion. A hop is a site's lowest of its sort in r²SCAN, even where the defect would sooner ionise. A site has no value where none of that sort was converged, and may have none where its search suggests a lower one, so those that have one needn't be typical. Nor has it one in a method in which the hop is shallow, with a filled level at its start or a counted saddle over the conduction edge or within 0.3 eV of it. Rates are from harmonic transition-state theory with quantum modes and no thermal expansion, times Skodje and Truhlar's tunnelling factor for a parabolic barrier. A prefactor is one saddle's rate divided by exp(−barrier/kT), so it includes the zero-point energy, which the barrier leaves out. Every method's rate has r²SCAN's prefactor, in which any other mode within 15 cm⁻¹ of zero counts as 15. Two sites of a cell that give the same values, as where they lead to one form, count once. The methods share their sites, so they can agree on a difference that is only the sites' scatter, and the margin is only about one standard error of a difference. Against the RPA at the same structures, 36 barriers of defects with H were on average 12% lower in r²SCAN, and 7 to 8% in HSE06 and DD-PBE0, while HISS's scattered by 12%. For 24 of bare vacancies, the root mean square difference was 5% in HSE06 and DD-PBE0, 10% in r²SCAN and 14% in HISS. Converged again in cells eight times as large, in r²SCAN at the lower cutoff, 61 barriers moved by 0.10 eV (root mean square; 12% of their mean), and most where the defect rearranges the film widely. Nine more had saddles whose filled level lay over r²SCAN's conduction edge or within 0.3 eV of it, and at least four of those ionised. Even with their electrons kept at the defect, the nine fell by 25% on average (17% in HSE06 at those structures), and two by over 75%. We found no measured barrier or rate that is known to be this defect's, so these values are unchecked. Models of films' anneals and transistors' drift that were built on like calculations have missed their tests against measurements."], "members": [{"member": "In:Ga:Zn = 5:1:3, cooled at 10 K/ps", "note": "Over 15 of 24 sites, with a standard error of about 0.88. In r²SCAN the defect would probably ionise first at 14 of them, and the hop is shallow at 14 of them, where a larger cell would probably lower its barrier.", "DD-PBE0": 0.4}, {"member": "In:Ga:Zn = 5:1:6, cooled at 10 K/ps", "note": "Over 13 of 28 sites, with a standard error of about 1.41. In r²SCAN the defect would probably ionise first at 13 of them, and the hop is shallow at 11 of them, where a larger cell would probably lower its barrier.", "DD-PBE0": -0.6}]}]}